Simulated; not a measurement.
{"formula": "RbKAgAs", "space_group": "Ama2", "property": "effective masses", "method": {"name": "r²SCAN+rVV10 without spin–orbit coupling or phonons, as the bare bands' conductivity masses, averaged over each edge's carriers at 300 K", "program": "The DFT code and BoltzTraP2 26.3.1", "known_error": "We have no test on bands as narrow as its holes', whose masses depend strongly on the functional, and whose real carriers often hop as small polarons, while in our tests the electrons' masses of 12 semiconductors were 8% off HSE06's."}, "notes": ["A carrier's mass is the harmonic mean over directions.", "The distance to the next band is the least at one k-point, among the states within 0.1 eV of the edge.", "Coordinates of k are in the reciprocal axes of the conventional cell.", "The remaining notes are on the crystal's structure and ground state.", "The gap in r²SCAN+rVV10 is typically 20 to 30% too narrow, by our tests."], "structure": {"cell": {"a": 6.051, "b": 7.967, "c": 10.158}, "sites": [["Rb", "4b", 0.25, 0.142, 0], ["K", "4b", 0.25, 0.1434, 0.3415], ["Ag", "4a", 0, 0, 0.6728], ["As", "4b", 0.25, 0.2553, 0.6689]], "relaxed_in": "r²SCAN+rVV10", "starting_structure": "a calculated one from the Open Quantum Materials Database"}, "values": {"electron_mass_mₑ": 0.43, "electron_masses_by_direction_mₑ": {"along a": 0.22, "along c": 0.63, "along b": 1.1}, "electron_density_of_states_mass_mₑ": 0.64, "effective_density_of_conduction_states_at_300_K_per_cm3": 1.3e+19, "conduction_bottom_at": "Γ", "distance_to_the_next_conduction_band_eV": 0.04, "hole_mass_mₑ": 3.8, "hole_masses_by_direction_mₑ": {"along b": 2.6, "along a": 3.3, "along c": 9.9}, "hole_density_of_states_mass_mₑ": 6.0, "effective_density_of_valence_states_at_300_K_per_cm3": 3.7e+20, "valence_top_at": "zone-boundary point k = (0, 0, 1)", "distance_to_the_next_valence_band_eV": 0.2}, "ground_state": {"method": "r²SCAN+rVV10", "program": "dft", "energy_above_hull_meV_per_atom": 6, "magnetic_order": "none"}, "run_times": {"this_property": ["r²SCAN+rVV10 single point with band energies, 2 runs (8 atoms, 36 k-points): 9 s (bands at 1 k-point) and 23 s (bands at 48 k-points) on 4 vCPUs (Intel Xeon).", "r²SCAN+rVV10 single point with band energies, 5 runs (8 atoms, 36 k-points): from 14 s (bands at 285 k-points) to 31 s (bands at 320 k-points) on 16 vCPUs (Intel Xeon), summing to 1.7 min.", "BoltzTraP2, band interpolation and Boltzmann transport (8 atoms, 6 bands, 803 irreducible k-points): 28 s on 4 vCPUs (AMD EPYC).", "Together these used 32 vCPU-minutes."]}}